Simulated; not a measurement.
{"formula": "Zn3BeTe4", "space_group": "P-43m", "property": "core-level binding energy in X-ray photoemission", "of": {"line": "Be 1s"}, "method": {"name": "HSE06 without the valence electrons' spin–orbit coupling, with a core electron taken out of one atom in a supercell of 32 atoms, and the valence electrons relaxed (ΔSCF)", "program": "dft", "known_error": "In our tests without moments, this calculation in HSE06 missed 25 measured lines of B to Ti by 0.45 eV on average, mostly on the low side."}, "notes": ["The hole leaves the supercell charged. The DFT code adds 0.29 eV for its periodic images, with the electrons' permittivity of 7.6 that it gives in r²SCAN.", "Counted from the valence band's top, an energy tells as much of that top as of the atom's charge, and a spectrum that is counted from the Fermi level would lie higher.", "If the valence band's top is mainly of the p states of Te, spin–orbit coupling would raise it, and the energy with it, by tenths of an eV.", "The energies are the calculation's own, with no measured line to set their scale. In the supercell, the DFT code's search for a lower state of the electrons was off. Satellites, vibrations and surfaces are left out.", "The remaining notes are on the crystal's structure and ground state.", "The gap in r²SCAN+rVV10 is typically 20 to 30% too narrow, by our tests.", "With spin–orbit coupling a gap in r²SCAN+rVV10 is usually too narrow, so it needn't be nearer the real one than the gap without."], "structure": {"cell": {"a": 5.972}, "sites": [["Zn", "3c", 0, 0.5, 0.5], ["Be", "1a", 0, 0, 0], ["Te", "4e", 0.2393, 0.2393, 0.2393]], "relaxed_in": "r²SCAN+rVV10", "starting_structure": "a calculated one, made by putting other elements into a structure from the Materials Project or the Crystallography Open Database and relaxing it with the learned potential PET-OMat"}, "values": {"binding_energy_from_the_valence_band_top_eV": 112.43, "counted_from": "the valence band's top"}, "ground_state": {"method": "r²SCAN+rVV10", "program": "dft", "energy_above_hull_meV_per_atom": 12, "magnetic_order": "none"}, "notes_on_the_results": {"notes": ["The same calculation in plain r²SCAN gives 112.99 eV. Part of that difference is the core's own, and alike in all of the element's crystals."]}, "run_times": {"this_property": ["HSE06 single point (8 atoms, 32 k-points): 9 s on 16 vCPUs (AMD EPYC).", "r²SCAN DFPT permittivity and Born charges with their ground state (8 atoms, 5×5×5 k-mesh, further k-points of its own for the field's response): 41 s on 4 vCPUs (Intel Xeon 6975P-C).", "pydefect, image-charge correction: 3 s on 4 vCPUs (AMD EPYC).", "HSE06 ΔSCF core-level binding energy from a ground state and a spin-polarised core-hole run (32 atoms, 2×2×2 k-mesh): 8.2 min on 16 vCPUs (AMD EPYC).", "r²SCAN+rVV10 single point (8 atoms, 32 k-points): 6 s on 4 vCPUs (AMD EPYC).", "r²SCAN single point (8 atoms, 32 k-points): 5 s on 4 vCPUs (AMD EPYC).", "r²SCAN ΔSCF core-level binding energy from a ground state and a spin-polarised core-hole run (32 atoms, 2×2×2 k-mesh): 25 s on 16 vCPUs (AMD EPYC).", "Together these used 2.4 vCPU-hours."]}}